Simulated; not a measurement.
{"formula": "Sr2AcTaN4", "space_group": "Pmn2_1", "property": "spin–orbit splittings at the band edges", "method": {"name": "r²SCAN with spin–orbit coupling", "program": "dft", "known_error": "In our tests on 11 semiconductors with no atom heavier than tellurium, r²SCAN's split-off energies were typically 5% under the measured ones (in Carrier and Wei, arXiv:cond-mat/0403409), while its gaps are usually too narrow, and its spin splittings have had only one test against measurement (Sakano et al., arXiv:1205.3005)."}, "notes": ["The bands, and so the gap, were made self-consistent with spin–orbit coupling, with no atom moved.", "Coordinates of k are in the reciprocal axes of the conventional cell.", "The remaining notes are on the crystal's structure and ground state.", "The gap in r²SCAN is typically 20 to 30% too narrow, by our tests."], "structure": {"cell": {"a": 7.821, "b": 7.108, "c": 5.802}, "sites": [["Sr", "4b", 0.2443, 0.164, 0], ["Ac", "2a", 0, 0.3647, 0.4974], ["Ta", "2a", 0, 0.6793, 0.9743], ["N", "2a", 0, 0.4081, 0.0492], ["N", "2a", 0, 0.6817, 0.6424], ["N", "4b", 0.2147, 0.8077, 0.0615]], "relaxed_in": "r²SCAN", "starting_structure": "a calculated one from the Alexandria database"}, "values": {"r²SCAN_gap_without_the_coupling_eV": 1.9, "r²SCAN_gap_with_the_coupling_eV": 1.87, "valence_top_at": "near k = (0.04, 0.5, 0)", "conduction_bottom_at": "Γ", "valence_spin_splitting_meV": 21, "valence_spin_splitting_coefficient_α_eV_Å": 0.31, "conduction_spin_splitting_meV": 0, "conduction_spin_splitting_coefficient_α_eV_Å": "under 0.05"}, "ground_state": {"method": "r²SCAN", "program": "dft", "energy_above_hull_meV_per_atom": 3, "magnetic_order": "none"}, "notes_on_the_results": {"notes": ["Without the coupling, neither edge is a threefold level that lies clear of the other bands, so no split-off energy is given.", "Spins at the valence edge: the band's two branches lie 21 meV apart. The edge lies 0.034 Å⁻¹ from the zone-boundary point k = (0, 0.5, 0), where time reversal makes them meet, and 4.9 meV higher than the band there. Near that point they part by 2αk, with a linear coefficient α of 0.31 eV Å along [1 0 0], 0.06 along [0 1 0], and next to nothing at right angles to both. The spins keep mostly to one axis, along [0 1 0]. Their component along it makes up 98% of their squared length, with each direction of k weighted by its splitting squared. Rashba's pattern makes up 34% of the spins' squared length, with the same weights.", "Spins at the conduction edge: the band's two branches lie within 1 meV of each other. Near Γ they have no splitting that is linear in k, or one with a coefficient under 0.05 eV Å. The fit gives about 0.027, which is too small to be resolved here."]}, "run_times": {"this_property": ["r²SCAN+SOC single point with band energies (16 atoms, 36 k-points, with a search for the band edges over many further k-points): 5.0 min on 16 vCPUs (AMD EPYC)."]}}